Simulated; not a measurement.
{"formula": "Sr8PtSi2O14", "space_group": "C2", "property": "electric field gradients and quadrupole couplings", "method": {"name": "r²SCAN", "program": "dft", "known_error": "In our tests on 74 crystals, 83 quadrupole couplings of various elements lay typically 10% from the measured ones, and within 25% four times in five, though small ones can be far off."}, "notes": ["The gradients are for atoms at rest. Vzz is the tensor's principal value of largest size. A coupling is the size of eQVzz/h, for the isotope's tabulated quadrupole moment Q (Stone, IAEA, INDC(NDS)-0833, 2021). A site's number counts its element's sites in the structure's order.", "Spin–orbit coupling is left out, which can move the gradients at and beside Pt. In our tests it moved some heavy elements' by next to nothing, and Bi's in Bi₂Se₃ by over half.", "The remaining notes are on the crystal's structure and ground state.", "In our tests on compounds of Rh, Ir, Pd, Pt or Au with oxygen or a halogen, the gap in r²SCAN was typically 30 to 50% narrower than HSE06's, which may itself be too wide."], "values": {"sites": {"Sr1": {"Vzz_1e21_V_per_m2": -4.7, "asymmetry": 0.73, "isotope": "87Sr", "quadrupole_coupling_size_MHz": 34.6, "highest_NQR_line_MHz": 5.52}, "Sr2": {"Vzz_1e21_V_per_m2": -9.89, "asymmetry": 0.29, "isotope": "87Sr", "quadrupole_coupling_size_MHz": 73.0, "highest_NQR_line_MHz": 12.1}, "Sr3": {"Vzz_1e21_V_per_m2": -6.86, "asymmetry": 0.45, "isotope": "87Sr", "quadrupole_coupling_size_MHz": 50.6, "highest_NQR_line_MHz": 8.29}, "Sr4": {"Vzz_1e21_V_per_m2": -7.24, "asymmetry": 0.48, "isotope": "87Sr", "quadrupole_coupling_size_MHz": 53.4, "highest_NQR_line_MHz": 8.73}, "Pt": {"Vzz_1e21_V_per_m2": null}, "Si": {"Vzz_1e21_V_per_m2": -0.63, "asymmetry": 0.2}, "O1": {"Vzz_1e21_V_per_m2": 12.6, "asymmetry": 0.25, "Vzz_axis": "towards a neighbouring Pt", "isotope": "17O", "quadrupole_coupling_size_MHz": 7.77, "highest_NQR_line_MHz": 2.3}, "O2": {"Vzz_1e21_V_per_m2": 11.2, "asymmetry": 0.1, "Vzz_axis": "towards a neighbouring Pt", "isotope": "17O", "quadrupole_coupling_size_MHz": 6.93, "highest_NQR_line_MHz": 2.08}, "O3": {"Vzz_1e21_V_per_m2": 11.2, "asymmetry": 0.04, "Vzz_axis": "towards a neighbouring Pt", "isotope": "17O", "quadrupole_coupling_size_MHz": 6.94, "highest_NQR_line_MHz": 2.08}, "O4": {"Vzz_1e21_V_per_m2": 3.4, "asymmetry": 0.21, "Vzz_axis": "towards a neighbouring Si", "isotope": "17O", "quadrupole_coupling_size_MHz": 2.1, "highest_NQR_line_MHz": 0.626}, "O5": {"Vzz_1e21_V_per_m2": 2.99, "asymmetry": 0.21, "Vzz_axis": "towards a neighbouring Si", "isotope": "17O", "quadrupole_coupling_size_MHz": 1.85, "highest_NQR_line_MHz": 0.551}, "O6": {"Vzz_1e21_V_per_m2": 3.4, "asymmetry": 0.13, "Vzz_axis": "towards a neighbouring Si", "isotope": "17O", "quadrupole_coupling_size_MHz": 2.1, "highest_NQR_line_MHz": 0.629}, "O7": {"Vzz_1e21_V_per_m2": 2.97, "asymmetry": 0.48, "Vzz_axis": "towards a neighbouring Si", "isotope": "17O", "quadrupole_coupling_size_MHz": 1.84, "highest_NQR_line_MHz": 0.53}}}, "structure": {"cell": {"a": 18.93, "b": 5.729, "c": 7.183, "beta": 110.54}, "sites": [["Sr", "4c", 0.0225, 0, 0.8007], ["Sr", "4c", 0.0924, 0.4808, 0.4596], ["Sr", "4c", 0.167, 0.5014, 0.9956], ["Sr", "4c", 0.1852, 0.9958, 0.292], ["Pt", "2a", 0, 0.5003, 0], ["Si", "4c", 0.1712, 0.9787, 0.7063], ["O", "4c", 0.0383, 0.5033, 0.7598], ["O", "4c", 0.0802, 0.261, 0.1414], ["O", "4c", 0.0799, 0.7381, 0.1406], ["O", "4c", 0.0874, 0.0205, 0.541], ["O", "4c", 0.1737, 0.0283, 0.9315], ["O", "4c", 0.1974, 0.7086, 0.6965], ["O", "4c", 0.2302, 0.1551, 0.6565]], "relaxed_in": "r²SCAN", "starting_structure": "a calculated one from the Materials Project"}, "ground_state": {"method": "r²SCAN", "program": "dft", "energy_above_hull_meV_per_atom": 3, "magnetic_order": "none"}, "notes_on_the_results": {"notes": ["In 10²¹ V/m², Vzz comes out as +14.9 (asymmetry 0.12) at Pt. That isn't given as a value, since it's what is left of large parts that cancel, on which our codes have disagreed.", "By Löwdin's projections, O1's p orbital along the axis of Vzz holds 1.46 electrons, and the two across it 1.75 each on average; O2's p orbital along the axis of Vzz holds 1.48 electrons, and the two across it 1.74 each on average; O3's p orbital along the axis of Vzz holds 1.48 electrons, and the two across it 1.75 each on average. These counts move charge from anions to cations, so they compare only between sites with like neighbours, and to about 0.03 electron. In our tests such counts followed large changes of a gradient, but not always those of about 10%."]}, "run_times": {"this_property": ["r²SCAN single point with electric field gradients (25 atoms, 120 k-points): 17 s on 16 vCPUs (AMD EPYC).", "r²SCAN single point (25 atoms, 120 k-points): 25 s on 16 vCPUs (AMD EPYC).", "Together these used 11 vCPU-minutes."]}}